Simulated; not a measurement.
{"series": "Loss of a proton from M(V) with 1 × malonate, at a net charge of −1", "what_changes": "the element M", "about": "These values are gathered from the members' own records, and the series may have further members that aren't given here. A pair of members is compared in the methods that have both. The methods disagree on it if two put it in opposite orders, each by more than any stated margin, and it's otherwise too close to tell if one is within that margin. Signs are counted likewise. A percentage is null where the mean size is within the margin. Agreement between methods doesn't show that they're right.", "quantities": [{"quantity": "pKa, with 12 outer waters", "methods_and_checks": ["Single points in def2-TZVPD and SMD water, with any CCSD(T) in a local approximation (DLPNO) and near its basis limit, on B3LYP-D4's structures and vibrations of the lowest forms that a learned potential proposed, at 25 °C. Any CCSD(T) has ωB97M-V's outer waters. All methods share their arrangements, which scatter by about 6 kJ/mol a solute, so small differences between members may be chance. Against 183 pKa values of complexes and oxoacids that were measured, or follow from measured constants, ωB97M-V's values with 12 outer waters were 1.6 powers of ten off on average (26% of their mean size), with a mean error of −0.3. The other methods' average misses were: PBE0-D3(BJ) 2.2, r²SCAN-D4 2.6, CCSD(T) 2.1 (on 81). Between like-charged cases that differ only in the ion or the ligand, the 1548 changes were off by 55% of their measured mean size, and 90% of the 1221 of a power of ten or more had the right sign. Within one oxidation state, the 563 changes were off by 80% of their measured mean size, and 85% of the 362 of a power of ten or more had the right sign. The check of ωB97M-V, whose marks were 2 powers of ten, 50% and 85%, was missed. ", {"for": ["Ta"], "about": "The local approximation can err more for a metal's oxo ions than for other species. On seven such reactions it was within 0.04 eV of canonical CCSD(T) for four, and off by 1.0, 2.2 and 2.3 powers of ten for the rest, the last being for HMnO₄'s pKa with no outer waters, which it puts at −2.0 against the canonical −4.3 (about 50% off)."}], "members": [{"member": "As", "note": "[As(C₃H₂O₄)(OH)₄]⁻ ⇌ [AsO₂(C₃H₂O₄)(OH)]²⁻ + H₂O + H⁺.", "ωB97M-V": 7.1, "PBE0-D3(BJ)": 5.3, "r²SCAN-D4": 6.4, "CCSD(T)": 4.1}, {"member": "Ta", "note": "[TaO(C₃H₂O₄)(OH)₂(H₂O)]⁻ ⇌ [TaO(C₃H₂O₄)(OH)₃]²⁻ + H⁺.", "ωB97M-V": 6.1, "PBE0-D3(BJ)": 5.2, "r²SCAN-D4": 4.3, "CCSD(T)": 7.6}], "agreement": {"margin": 0.5, "all methods": {"on_each_member's_sign": {"agree": 2, "disagree": 0}, "on_each_pair's_order": {"agree": 0, "disagree": 1}}, "PBE0-D3(BJ) against ωB97M-V": {"on_each_member's_sign": {"agree": 2, "disagree": 0}, "on_each_pair's_order": {"agree": 0, "disagree": 0, "too_close_to_tell": 1}, "mean_difference": -1.35, "mean_absolute_difference_as_percent_of_the_mean_size": 20.5, "mean_absolute_difference_in_changes_between_members_as_percent_of_their_mean_size": 90.0}, "r²SCAN-D4 against ωB97M-V": {"on_each_member's_sign": {"agree": 2, "disagree": 0}, "on_each_pair's_order": {"agree": 1, "disagree": 0}, "mean_difference": -1.25, "mean_absolute_difference_as_percent_of_the_mean_size": 18.9, "mean_absolute_difference_in_changes_between_members_as_percent_of_their_mean_size": 110.0}, "CCSD(T) against ωB97M-V": {"on_each_member's_sign": {"agree": 2, "disagree": 0}, "on_each_pair's_order": {"agree": 0, "disagree": 1}, "mean_difference": -0.75, "mean_absolute_difference_as_percent_of_the_mean_size": 34.1, "mean_absolute_difference_in_changes_between_members_as_percent_of_their_mean_size": 450.0}}}, {"quantity": "pKa, with no outer waters", "methods_and_checks": ["Single points in def2-TZVPD and SMD water, with any CCSD(T) in a local approximation (DLPNO) and near its basis limit, on B3LYP-D4's structures and vibrations of the lowest forms that a learned potential proposed, at 25 °C. Each species' form was chosen by ωB97M-V, allowing for outer waters, and so needn't be its lowest without them, or in another method. Against 184 pKa values of complexes and oxoacids that were measured, or follow from measured constants, ωB97M-V's values with no outer waters were 3.7 powers of ten off on average (61% of their mean size), with a mean error of −1.6. The other methods' average misses were: PBE0-D3(BJ) 3.7, r²SCAN-D4 3.6, LC-ωPBE-D3(BJ) 3.8, CCSD(T) 4.3 (on 98). Between like-charged cases that differ only in the ion or the ligand, the 1583 changes were off by 91% of their measured mean size, and 87% of the 1256 of a power of ten or more had the right sign. Within one oxidation state, the 564 changes were off by 118% of their measured mean size, and 85% of the 363 of a power of ten or more had the right sign. The check of ωB97M-V, whose marks were 2 powers of ten, 50% and 85%, was missed. ", {"for": ["Ta"], "about": "The local approximation can err more for a metal's oxo ions than for other species. On seven such reactions it was within 0.04 eV of canonical CCSD(T) for four, and off by 1.0, 2.2 and 2.3 powers of ten for the rest, the last being for HMnO₄'s pKa with no outer waters, which it puts at −2.0 against the canonical −4.3 (about 50% off)."}], "members": [{"member": "As", "note": "[As(C₃H₂O₄)(OH)₄]⁻ ⇌ [AsO₂(C₃H₂O₄)(OH)]²⁻ + H₂O + H⁺.", "ωB97M-V": 5.7, "PBE0-D3(BJ)": 7.8, "r²SCAN-D4": 7.8, "LC-ωPBE-D3(BJ)": 7.8, "CCSD(T)": 4.4}, {"member": "Ta", "note": "[TaO(C₃H₂O₄)(OH)₂(H₂O)]⁻ ⇌ [TaO(C₃H₂O₄)(OH)₃]²⁻ + H⁺.", "ωB97M-V": 6.6, "PBE0-D3(BJ)": 9.5, "r²SCAN-D4": 8.2, "LC-ωPBE-D3(BJ)": 9.2, "CCSD(T)": 9.7}], "agreement": {"margin": 0.5, "all methods": {"on_each_member's_sign": {"agree": 2, "disagree": 0}, "on_each_pair's_order": {"agree": 0, "disagree": 0, "too_close_to_tell": 1}}, "PBE0-D3(BJ) against ωB97M-V": {"on_each_member's_sign": {"agree": 2, "disagree": 0}, "on_each_pair's_order": {"agree": 1, "disagree": 0}, "mean_difference": 2.5, "mean_absolute_difference_as_percent_of_the_mean_size": 40.7, "mean_absolute_difference_in_changes_between_members_as_percent_of_their_mean_size": 88.9}, "r²SCAN-D4 against ωB97M-V": {"on_each_member's_sign": {"agree": 2, "disagree": 0}, "on_each_pair's_order": {"agree": 0, "disagree": 0, "too_close_to_tell": 1}, "mean_difference": 1.85, "mean_absolute_difference_as_percent_of_the_mean_size": 30.1, "mean_absolute_difference_in_changes_between_members_as_percent_of_their_mean_size": 55.6}, "LC-ωPBE-D3(BJ) against ωB97M-V": {"on_each_member's_sign": {"agree": 2, "disagree": 0}, "on_each_pair's_order": {"agree": 1, "disagree": 0}, "mean_difference": 2.35, "mean_absolute_difference_as_percent_of_the_mean_size": 38.2, "mean_absolute_difference_in_changes_between_members_as_percent_of_their_mean_size": 55.6}, "CCSD(T) against ωB97M-V": {"on_each_member's_sign": {"agree": 2, "disagree": 0}, "on_each_pair's_order": {"agree": 1, "disagree": 0}, "mean_difference": 0.9, "mean_absolute_difference_as_percent_of_the_mean_size": 35.8, "mean_absolute_difference_in_changes_between_members_as_percent_of_their_mean_size": 488.9}}}]}